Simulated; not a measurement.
{"what": "The passage of one Cd atom through monolayer 1H-TaS₂ with one S vacancy in the upper face.", "series": ["Metals through monolayer 1H-TaS₂ with one S vacancy in the upper face (the metal changes)", "Cd through openings in monolayer 1H-TaS₂ (the opening changes)", "Cd through sheets with one chalcogen vacancy in the upper face (the sheet changes)"], "method": "Plane-wave PAW DFT in our DFT code, with a smooth cutoff about 390 eV, Gaussian smearing of 0.1 eV, a dipole correction and a search for lower electronic states at each minimum and top. Structures, and every value that names no other method, are from rev-vdW-DF2 on a shifted 2×2 k-mesh, at its own lattice constant. The values of r²SCAN+rVV10, RPBE are single points at those structures, and not their own minima or saddles. RPBE has no dispersion. In our tests r²SCAN+rVV10 made cells of this sheet magnetic with no guest, which is probably false and makes that method's values noisy. Each value under energies includes the change that rev-vdW-DF2 gave on a shifted 4×4 k-mesh. The periodic cell is neutral, with one guest, and the sheet free-standing, with no substrate, metal film or field. Energies are static, with no zero-point or thermal terms, and with collinear spin and no spin–orbit coupling.", "search": "The learned potential PET-MAD-S 1.6 proposed the structures: it dropped the atom on up to ten spots of each face (or of one, where they're alike) and put it at 16 random places in the sheet, all within 2.5 Å of the defect's middle, and relaxed 14 ways through, of which 3 had their minima relaxed in DFT. The minima and tops given here were then relaxed in rev-vdW-DF2, with every atom free and the cell fixed, the tops by a climbing elastic band. The atom was also dropped into the widest channel in rev-vdW-DF2 itself. The path is the lowest over all those hops, which may be joined through copies by symmetry. Hops that looked far lower than the highest weren't climbed. No path was tried on which the atom stays behind in place of one of the sheet's, so a lower route may exist. Bands were split at their relaxed dips, which then count as stops.", "lab_check": "The barriers are unchecked, as we found no measured one for a metal's passage through a known opening. Against related measurements, mostly on supported sheets or bulk crystals, r²SCAN+rVV10 missed two of our marks. Taking a top under the free atom's energy plus 0.3 eV as passable, it gave 4 of 5 reported outcomes (3 of them inferred with DFT's help), but not the only one that was blocked, Au at bilayer silica. For K on graphene it gave a binding 46% (0.46 eV) stronger, and a height just over 7% lower, than those on graphite, against marks of 25% and 7%. It met our marks on 6 bond lengths in graphene's holes (1.2% off on average; 4 are EXAFS fits of N-doped carbon powders) and on adatoms' sites and magnetism (5 of 6 right, but not Co's site).", "known_errors": "The search can miss a lower path or minimum. A second one, with other random starts and twice the effort, moved 5 of 58 random cases' barriers by over 0.1 eV: one down by 0.4 eV (53%), and four up by 8 to 14%. Another learned potential led DFT to a barrier over 0.1 eV lower in 2 of 27 (by 4 to 5%), and to such a deeper minimum in 1 of 28 (by 7% of its binding). Cells about twice as large moved 10 barriers by 0.05 eV on average (1.5% of their mean, but 45% of the smallest), and their binding energies by up to 7%, though the cases that depend most on the k-mesh weren't among them. In 4 cases VASP, on the same structures, differed by up to 0.02 eV in the barrier (at most 8%) and up to 0.13 eV in the binding energy (29% of that one).", "definitions": "A minimum counts if the guest has pulled none of the sheet's atoms from its place and lies within 3.3 Å of the defect's axis, or else only where no other was found. A landing is the lowest such one that an atom dropped from that side relaxed into, which can lie within the sheet, or at which the proposed paths stopped at over 2.1 Å from the middle on that side, if the way from there has the same top. A barrier is the path's top over that landing, so it leaves out the energy to get away again afterwards. The binding energy is the free atom's and the empty sheet's, less that of the deepest minimum that counts, which needn't lie on the path. A height is over the sheet's middle plane, as that lies about the atom. The solid metal is hcp Cd. A stop at which one of the sheet's atoms has crossed to the other face is no landing.", "empty_sheet": {"cell": "Ta16S31", "unstrained_lattice_constant_A": 3.325, "faces_are_alike": false, "widest_straight_channel_radius_to_the_nuclei_A": 1.9, "cell_moment_muB": {"rev-vdW-DF2": 0.0, "r²SCAN+rVV10": 0.07, "RPBE": 0.0}, "work_function_of_the_upper_face_eV": 5.92, "about": "This is the lowest form that was found from starts near the plain cut. One whose atoms have hopped to other sites could be lower.", "largest_move_as_the_opening_relaxed_A": 0.66}, "free_atom_moment_muB": {"rev-vdW-DF2": 0.0, "r²SCAN+rVV10": 0.0, "RPBE": 0.0}, "outcome": "On the way from below the atom meets a trap, out of which it has to climb about 4.2 eV in rev-vdW-DF2, more than the barrier from that side.", "energies": {"barrier_from_above_eV": {"rev-vdW-DF2": 4.1, "r²SCAN+rVV10": 4.0, "RPBE": 4.1}, "barrier_from_below_eV": {"rev-vdW-DF2": 3.41, "r²SCAN+rVV10": 3.12, "RPBE": 3.58}, "binding_energy_eV": {"rev-vdW-DF2": 1.03, "r²SCAN+rVV10": 1.3, "RPBE": 0.46}, "top_over_the_free_atom_eV": {"rev-vdW-DF2": 3.07, "r²SCAN+rVV10": 2.69, "RPBE": 3.64}, "deepest_minimum_over_the_solid_metal_eV": {"rev-vdW-DF2": -0.19}, "top_over_the_solid_metal_eV": {"rev-vdW-DF2": 3.91}, "deepest_minimum_over_an_adatom_on_the_perfect_sheet_eV": {"rev-vdW-DF2": -0.52, "r²SCAN+rVV10": -0.68, "RPBE": -0.45}, "top_over_an_adatom_on_the_perfect_sheet_eV": {"rev-vdW-DF2": 3.59, "r²SCAN+rVV10": 3.31, "RPBE": 3.65}}, "agreement": {"barrier_from_above": "The 3 functionals span 0.10 eV (2% of rev-vdW-DF2's value), and agree on the sign.", "binding_energy": "The 3 functionals span 0.84 eV (82% of rev-vdW-DF2's value), and agree on the sign.", "top_over_the_free_atom": "The 3 functionals span 0.95 eV (31% of rev-vdW-DF2's value), and agree on the sign."}, "rates": {"about": "log₁₀ of the passages a second of an atom at the upper landing, by Arrhenius's law with an assumed, and not calculated, attempt frequency of 10¹³ per second. It leaves out getting away on the far side, and the atom's leaving by easier ways.", "at_100_C": {"rev-vdW-DF2": -42.4, "r²SCAN+rVV10": -41.0, "RPBE": -42.4, "spread_in_decades": 1.4}, "at_400_C": {"rev-vdW-DF2": -17.7, "r²SCAN+rVV10": -16.9, "RPBE": -17.7, "spread_in_decades": 0.7}}, "landing_from_above": {"height_A": 2.11, "nearest_neighbours_A": {"Ta": [3.04, 3.04, 3.05]}, "guest_hirshfeld_moment_muB": 0.0, "guest_bader_charge_e": 0.29, "largest_move_of_a_sheet_atom_A": 0.5, "cell_moment_muB": {"rev-vdW-DF2": 0.0, "r²SCAN+rVV10": 0.07, "RPBE": 0.0}, "work_function_of_the_upper_face_eV": 5.57}, "landing_from_below": {"height_A": -3.93, "nearest_neighbours_A": {"S": [3.06, 3.26, 3.27]}, "guest_hirshfeld_moment_muB": 0.0, "guest_bader_charge_e": 0.26, "largest_move_of_a_sheet_atom_A": 0.12, "cell_moment_muB": {"rev-vdW-DF2": 0.0, "r²SCAN+rVV10": 0.07, "RPBE": 0.0}, "work_function_of_the_upper_face_eV": 5.93}, "top_of_the_path": {"height_A": -0.38, "nearest_neighbours_A": {"S": [2.38, 2.49, 2.55, 2.59], "Ta": [2.98, 3.08, 3.21]}, "guest_hirshfeld_moment_muB": 0.0, "guest_bader_charge_e": 0.61, "sheet_bonds_opened": ["S–Ta from 2.38 to 5.04 Å", "S–Ta from 2.42 to 4.36 Å", "S–Ta from 2.51 to 4.72 Å", "S–Ta from 2.48 to 3.02 Å"], "sheet_bonds_made": ["S–Ta from 5.11 to 2.70 Å", "S–Ta from 3.92 to 2.43 Å"], "largest_move_of_a_sheet_atom_A": 2.35, "cell_moment_muB": {"rev-vdW-DF2": 0.0, "r²SCAN+rVV10": 0.72, "RPBE": 0.0}, "work_function_of_the_upper_face_eV": 5.56, "energy_of_bending_the_sheet_alone_eV": 4.3}, "path": {"about": "From above to below, in rev-vdW-DF2, without the finer mesh. Energies count from the landing from above, and the images' include the smearing's entropy.", "steps": [{"minimum_eV": 0.0, "height_A": 2.11, "nearest_neighbours_A": {"Ta": [3.04, 3.04, 3.05]}}, {"hop": "climbed", "top_eV": 4.15, "images_height_A": [2.11, 2.12, 1.91, 1.13, -0.38, -2.16, -2.75, -2.59, -2.21], "images_eV": [0.01, 1.72, 2.98, 3.71, 4.15, 3.64, 2.41, 1.29, 0.0], "images_cell_moment_muB": [0, 0, 0, 0, 0, 0, 0, 0, 0]}, {"minimum_eV": 0.0, "height_A": -2.21, "nearest_neighbours_A": {"Ta": [3.04, 3.04, 3.05]}}, {"hop": "not climbed, as it looked far lower than the highest"}, {"minimum_eV": 0.69, "height_A": -3.93, "nearest_neighbours_A": {"S": [3.06, 3.26, 3.27]}}], "crosses_this_far_from_the_axis_A": 1.7, "higher_paths_tops_eV": [4.49, 4.75]}, "structures": {"about": "Cartesian positions in Å, from rev-vdW-DF2, of the guest and of 24 of the sheet's atoms about its way.", "cell": [[13.302, 0.0, 0.0], [-6.651, 11.52, 0.0], [0.0, 0.0, 17.0]], "empty": ["Ta -1.92 1.11 -0.05", "S 0.00 0.00 -0.91", "Ta -3.37 3.79 0.00", "S -1.64 2.89 1.57", "S -1.68 2.93 -1.62", "Ta 0.00 -2.22 -0.06", "S 1.67 -2.86 1.57", "S 1.70 -2.92 -1.63", "Ta 1.93 1.11 -0.06", "S 3.31 -0.02 1.57", "S 3.38 -0.01 -1.63", "Ta 0.00 3.83 -0.02", "S 1.64 2.88 1.57", "S 1.68 2.93 -1.63", "Ta 3.33 -1.92 -0.02", "Ta -4.97 1.02 0.00", "S -3.32 -0.02 1.57", "S -3.37 -0.01 -1.62", "S -5.01 2.89 1.59", "S -5.02 2.90 -1.59", "Ta -1.61 -4.81 0.00", "Ta -3.32 -1.92 -0.02", "S -1.67 -2.86 1.57", "S -1.70 -2.92 -1.63"], "landing_from_above": ["Cd 0.00 0.00 2.17", "Ta -1.77 1.03 -0.07", "S 0.00 -0.01 -1.40", "Ta -3.34 3.78 0.01", "S -1.64 2.86 1.57", "S -1.66 2.90 -1.61", "Ta 0.00 -2.05 -0.08", "S 1.66 -2.85 1.57", "S 1.69 -2.90 -1.61", "Ta 1.77 1.03 -0.07", "S 3.29 -0.01 1.57", "S 3.35 -0.01 -1.61", "Ta 0.00 3.82 -0.01", "S 1.64 2.86 1.57", "S 1.66 2.90 -1.61", "Ta 3.30 -1.91 -0.01", "Ta -4.94 1.00 0.01", "S -3.29 -0.02 1.58", "S -3.35 -0.01 -1.61", "S -5.00 2.89 1.60", "S -5.00 2.88 -1.56", "Ta -1.61 -4.78 0.01", "Ta -3.30 -1.91 -0.01", "S -1.66 -2.85 1.57", "S -1.69 -2.90 -1.61"], "landing_from_below": ["Cd -1.05 -0.60 -3.85", "Ta -1.89 1.11 0.00", "S -0.03 -0.02 -1.02", "Ta -3.36 3.79 0.00", "S -1.64 2.90 1.59", "S -1.68 2.90 -1.61", "Ta 0.01 -2.19 0.00", "S 1.69 -2.87 1.59", "S 1.68 -2.90 -1.61", "Ta 1.88 1.08 -0.08", "S 3.30 -0.01 1.55", "S 3.36 -0.02 -1.64", "Ta 0.00 3.83 -0.02", "S 1.64 2.86 1.56", "S 1.67 2.92 -1.64", "Ta 3.33 -1.92 -0.02", "Ta -4.96 1.02 0.00", "S -3.32 -0.03 1.59", "S -3.35 0.00 -1.60", "S -5.01 2.89 1.58", "S -5.01 2.90 -1.59", "Ta -1.61 -4.80 0.00", "Ta -3.31 -1.92 -0.02", "S -1.68 -2.85 1.59", "S -1.68 -2.89 -1.61"], "top_of_the_path": ["Cd -1.59 0.46 -0.10", "Ta -2.68 2.76 1.45", "S 0.33 -0.15 -1.36", "Ta -3.87 4.00 -0.78", "S -0.87 3.14 2.77", "S -1.69 2.95 -0.77", "Ta 0.05 -2.29 -0.31", "S 1.66 -2.95 1.43", "S 1.78 -3.02 -1.79", "Ta 2.03 0.98 -0.05", "S 3.38 -0.14 1.57", "S 3.43 -0.09 -1.68", "Ta 0.16 3.90 0.55", "S 1.92 2.70 1.74", "S 1.52 2.91 -1.39", "Ta 3.40 -2.04 -0.08", "Ta -5.12 0.84 -0.17", "S -3.32 0.38 1.69", "S -3.47 -0.11 -1.73", "S -5.09 2.88 1.27", "S -5.26 2.63 -2.00", "Ta -1.62 -4.85 -0.11", "Ta -3.45 -2.00 -0.17", "S -1.64 -2.77 1.38", "S -1.74 -2.93 -1.77"]}, "run_times": ["relaxation with rev-vdW-DF2 in our DFT code (3 atoms): 9 s on 8 vCPUs (AMD EPYC).", "starting structures, relaxed by the learned potential PET-MAD-S 1.6 (47 atoms): 53 s on 4 vCPUs (AMD EPYC).", "rev-vdW-DF2 relaxations in our DFT code, with searches for lower electronic states, 22 runs (47 to 48 atoms): 70 to 456 s each on 16 vCPUs (AMD EPYC, Intel Xeon).", "a search for resting places and paths, by the learned potential PET-MAD-S 1.6 (48 atoms): 968 s on 8 vCPUs (AMD EPYC).", "rev-vdW-DF2 climbing elastic band in our DFT code, with a search for lower electronic states at its top, 3 runs (48 atoms): 452 to 1,371 s each on 16 vCPUs (AMD EPYC, Intel Xeon).", "single points in our DFT code, with searches for lower electronic states, by rev-vdW-DF2, r²SCAN+rVV10, RPBE, 5 runs (1 to 48 atoms): 17 to 2,215 s each on 16 vCPUs (AMD EPYC, Intel Xeon).", "single points in our DFT code, with searches for lower electronic states, by rev-vdW-DF2 (47 atoms): 143 s on 16 vCPUs (Intel Xeon).", "rev-vdW-DF2 relaxation of the solid metal in our DFT code (2 atoms): 10 s on 8 vCPUs (AMD EPYC)."]}